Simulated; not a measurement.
{"formula": "CaCO3", "space_group": "P321", "property": "band gap", "method": {"name": "HSE06, without phonons or spin–orbit coupling, but for the values that name the coupling", "program": "dft"}, "notes": ["HSE06's band edges were sought on its k-mesh, at points where the ground state's bands lie at or near their edges, and where its own levels pointed to a narrower gap. So a place that symmetry doesn't fix is usually taken from those bands, and is only rough.", "Coordinates of k are in the reciprocal axes of the conventional cell."], "values": {"band_gap_eV": 7.04, "gap_type": "indirect", "valence_top_at": "M", "conduction_bottom_at": "A", "least_direct_gap_eV": 7.41, "least_direct_gap_at": "near k = (0, 0.49, 0.26)", "band_gap_with_spin_orbit_eV": 7.04}, "structure": {"cell": {"a": 4.978, "c": 8.618}, "sites": [["Ca", "1a", 0, 0, 0], ["Ca", "2d", "1/3", "2/3", 0.3347], ["C", "1b", 0, 0, 0.5], ["C", "2d", "1/3", "2/3", 0.8296], ["O", "3f", 0.7417, 0, 0.5], ["O", "6g", 0.077, 0.4063, 0.8297]], "relaxed_in": "r²SCAN", "starting_structure": "a calculated one from the Materials Project"}, "ground_state": {"method": "r²SCAN", "program": "dft", "energy_above_hull_meV_per_atom": 8, "band_gap_eV": 5.73, "magnetic_order": "none"}, "notes_on_the_results": {"notes": ["Spin–orbit coupling doesn't change the gap in r²SCAN on this structure, and so is taken not to change HSE06's.", "The remaining notes are on the crystal's structure and ground state.", "The crystal's relaxation began in space group C2 with 15 atoms in the primitive cell, and ended within 0.03 Å of the higher symmetry of space group P321.", "The crystal lies 8 meV per atom above another structure of this formula, a measured one (COD 9000965) in space group R-3c."], "on_the_method": {"known_error": "In our tests on 19 crystals other than halides to which it gave over 6 eV, HSE06 missed the measured gap, mostly an edge of absorption, by 0.65 eV on average, and was usually too narrow."}}, "run_times": {"this_property": ["HSE06 single point with band energies (15 atoms, 36 k-points, bands at 7 k-points): 21 s on 16 vCPUs (AMD EPYC).", "r²SCAN+SOC single point with band energies (15 atoms, 48 k-points, with a search for the band edges over many further k-points): 22 s on 16 vCPUs (AMD EPYC).", "Together these used 11 vCPU-minutes.", "Of these, the runs added for a study of the band edges with spin–orbit coupling (methods run: r²SCAN+SOC) used 5.9 vCPU-minutes.", "A calculation may also rest on runs that weren't added for it."]}}